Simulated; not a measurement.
{"formula": "CoPdAs", "space_group": "P4/nmm", "property": "orbital make-up of the electronic states", "method": {"name": "r²SCAN, with Löwdin's projections of the states", "program": "our DFT code", "known_error": "In our tests on 61 crystals, our DFT code and VASP agreed within 0.05 eV on a centre and 1 point on a share nine times in ten, but another choice of orbitals often changes a share by 10 to 60% of itself, and typically moves a centre by 0.1 eV, or by 0.3 for an early metal's d and 0.7 for a metal's p."}, "notes": ["Our DFT code projects the states on free atoms' orbitals, made orthogonal by Löwdin's method, and our own script averages over energy, so counts and shares are approximate.", "A shell's centre is the mean energy of the middle 80% of its filled states, over all its element's atoms, and its marks are the means around their 10% and 90% points. Its count includes its share of the bonds, so a formally empty shell has one too.", "Energies are from the Fermi level, and states are counted down to −12 eV, or −17 for As 4s and As 4p. A shell may have gaps between its marks, so its centre is a mean and needn't be a level. Weight in a distant band can pull a mark far out, and the centre too.", "Densities of states are of both spins, and are converged to about 5%, except beside narrow peaks and in dips. Those at the Fermi level are averaged over about 0.1 eV, so beside a steep edge they take in its tail.", "The rest of the states lies in shells that aren't named, such as most elements' outer s, or in no orbital, as between the atoms. Most metals' empty p shells aren't projected on, so their neighbours' counts and shares take in part of that weight."], "caution": "The crystal's structure or ground state is in some doubt; see the notes after the results.", "structure": {"origin_choice": 2, "cell": {"a": 3.682, "c": 6.063}, "sites": [["Co", "2a", 0.75, 0.25, 0], ["Pd", "2c", 0.25, 0.25, 0.3675], ["As", "2c", 0.25, 0.25, 0.7713]], "relaxed_in": "r²SCAN", "starting_structure": "a calculated one from the Open Quantum Materials Database"}, "values": {"filled_shells": {"Co 3d": {"electrons_per_atom": 8.0, "centre_eV": -1.99, "lower_mark_eV": -4.4, "upper_mark_eV": -0.8}, "Pd 4d": {"electrons_per_atom": 9.2, "centre_eV": -3.32, "lower_mark_eV": -5.5, "upper_mark_eV": -1.6}, "As 4s": {"electrons_per_atom": 1.6, "centre_eV": -12.65, "lower_mark_eV": -13.6, "upper_mark_eV": -6.8}, "As 4p": {"electrons_per_atom": 3.6, "centre_eV": -5.32, "lower_mark_eV": -7.1, "upper_mark_eV": -2.2}}, "states_at_the_fermi_level_per_eV_per_atom": 0.19, "mean_states_per_eV_per_atom_in_ranges_from_the_fermi_level": {"−1.5 to 0 eV": 0.95, "−0.3 to 0 eV": 0.17, "0 to 0.3 eV": 0.25, "0 to 1.5 eV": 0.58}, "shares_at_the_fermi_level_percent": {"Co 3d": 36, "Pd 4d": 30, "As 4p": 21, "As 4s": 7, "the rest": 7}, "states_at_the_fermi_level_per_eV_per_atom_of_its_element": {"Co 3d": 0.2, "Pd 4d": 0.17, "As 4s": 0.037, "As 4p": 0.12}}, "ground_state": {"method": "r²SCAN", "program": "our DFT code", "energy_above_hull_meV_per_atom": 0, "magnetic_order": "none"}, "notes_on_the_results": {"notes": ["Within 1.5 eV of the Fermi level the density of states, per eV and atom and averaged over about 0.1 eV, is highest (2.12) at −1.05 eV. It stays above half of that from −1.28 to −0.73 eV. Within 1.5 eV of the Fermi level it is lowest (0.15) at −0.15 eV.", "The remaining notes are on the crystal's structure and ground state.", "Learned potentials relaxed some other structures of this formula and put them higher, and DFT didn't calculate them, so one may still be lower."]}, "run_times": {"this_property": ["Our DFT code, r²SCAN single point with density of states (6 atoms, 600 k-points, 3,564-point k-mesh for the density of states): 33 s on 4 vCPUs (AMD EPYC)."]}}